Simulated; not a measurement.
{"formula": "K3Ag3As2", "space_group": "R-3m", "property": "point defect", "of": {"defect": "As vacancy"}, "method": {"name": "HSE06 supercell at one k-point, with the atoms held where r²SCAN+rVV10 left them after a search in PBEsol, and corrected for its size", "program": "VASP 6.6.1, with our DFT code for the band gap and the permittivities, and pydefect 0.10.1 for the correction", "known_error": "Seven anion vacancies' levels were 0.5 eV from measured ones on average."}, "notes": ["Charges from +3 to −3 were calculated, in a supercell of 48 atoms whose images lie 11.5 Å apart. There, at one mean-value k-point, away from Γ, VASP relaxed 17 defect structures with PBEsol, and then, with r²SCAN+rVV10, the best at each charge that the defect held. A relaxation stops, often at its first step in the second functional, once it is predicted to gain under 4 meV more in the first or 8 meV in the second, and that gain is counted. One that runs out of steps may have up to 50 meV left. The size correction (after Kumagai and Oba) uses a static permittivity of 11.6 to 11.9 by axis.", "The remaining notes are on the crystal's structure and ground state.", "The gap in r²SCAN+rVV10 is typically 20 to 30% too narrow, by our tests."], "structure": {"cell": {"a": 5.909, "c": 21.313}, "sites": [["K", "3a", 0, 0, 0], ["K", "6c", 0, 0, 0.4089], ["Ag", "9d", 0.5, 0, 0.5], ["As", "6c", 0, 0, 0.2557]], "relaxed_in": "r²SCAN+rVV10", "starting_structure": "a measured one from the Crystallography Open Database"}, "values": {"host_band_gap_eV": 1.64, "stable_charges": [1, 0], "transition_levels": [{"charges": "+1/0", "above_valence_band_eV": 1.52, "below_conduction_band_eV": 0.11}]}, "ground_state": {"method": "r²SCAN+rVV10", "program": "our DFT code", "energy_above_hull_meV_per_atom": 0, "magnetic_order": "none"}, "notes_on_the_results": {"notes": ["VASP then ran HSE06 on three of the defect's structures and on the perfect cell, with the atoms held. Those are the states that were stable in r²SCAN or might become so, and the hybrid hasn't tested any other charge. The valence-band top is the perfect cell's highest level, moved by r²SCAN's step from its k-point to the true top, and the gap of 1.6 eV is HSE06's by our DFT code.", "As the Fermi level rises through the gap, the defect's charge goes from +1 to 0. (+1/0) lies 1.52 eV above the valence-band top and 0.11 eV below the conduction-band bottom. No negative state was found to be stable in the gap (though the crossing (0/−1) lies only 0.32 eV inside the conduction band).", "Counting from the valence-band top, the study from r²SCAN+rVV10's energies, in the same gap, has (+1/0) at 1.49 eV.", "At a charge of +1, its 3 nearest Ag (at first 2.55 Å away) move by under 0.05 Å on average. At a charge of 0, with one unpaired electron and 63% of the atoms' spin on two Ag, two As and three K, its 3 nearest Ag (at first 2.55 Å away) move about 0.05 Å inwards."]}, "run_times": {"this_property": ["Our DFT code, r²SCAN single point, 2 runs (8 atoms): 6 s (50 k-points) and 6 s (196 k-points) on 4 vCPUs (AMD EPYC).", "Our DFT code, r²SCAN single point with band energies, 2 runs (8 atoms, 50 k-points): 4 s (bands at 12 k-points) and 7 s (bands at 48 k-points) on 4 vCPUs (AMD EPYC).", "Our DFT code, HSE06 single point with band energies (8 atoms, 108 k-points, bands at 2 k-points): 78 s on 16 vCPUs (AMD EPYC).", "Our DFT code, r²SCAN single point with band energies (8 atoms, 108 k-points, bands at 4 k-points): 8 s on 4 vCPUs (AMD EPYC).", "Our DFT code, r²SCAN DFPT Γ-point phonons, permittivity and Born charges with their ground state (8 atoms, 128 k-points, further k-points of its own for the field's response): 62 s on 16 vCPUs (AMD EPYC).", "pydefect, finite-size charge corrections, 22 runs: 2 to 4 s each on 4 vCPUs, summing to 55 s.", "Its runs, timed or not, include those on the perfect crystal, and the semilocal search for the defect's structures."]}}